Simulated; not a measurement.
{"formula": "SrGaAlS4", "space_group": "P4/nbm", "property": "dielectric response", "method": {"name": "r²SCAN perturbation theory, at 0 K", "program": "dft", "known_error": "In our tests against measurements, in r²SCAN, electronic permittivities of main-group and closed-shell compounds were typically 4% too high (65 crystals), and static ones under 20 were 4% off (85, mostly measured at room temperature)."}, "notes": ["The indices and the reflectance, at normal incidence, hold well below the gap and above the vibrations, and the polarisability is by Clausius and Mossotti's relation. A single permittivity is a mean over directions, and the single index and the reflectance follow from the mean electronic permittivity. The principal indices are listed lowest first, and the birefringence is their spread.", "Tensors have x along a and y in the plane of a and b, and a Born tensor is that of the atom at its site's listed position, with a row for each direction of the field.", "The listed frequencies are harmonic, at Γ and transverse, with each degenerate set given once. Stability away from Γ wasn't calculated.", "The remaining notes are on the crystal's structure and ground state.", "The gap in r²SCAN is typically 20 to 30% too narrow, by our tests."], "caution": "Some of these results are doubtful; see the notes after them.", "structure": {"origin_choice": 2, "cell": {"a": 7.487, "c": 5.948}, "sites": [["Sr", "2a", 0.25, 0.25, 0], ["Ga", "2d", 0.75, 0.25, 0.5], ["Al", "2c", 0.75, 0.25, 0], ["S", "8m", 0.0873, 0.9127, 0.2445]], "relaxed_in": "r²SCAN", "starting_structure": "a calculated one, made by putting other elements into a structure from the Materials Project or the Crystallography Open Database and relaxing it with the learned potential PET-OMat"}, "values": {"static_permittivity": 8.47, "electronic_permittivity": 4.52, "ionic_permittivity": 3.94, "refractive_index": 2.13, "principal_refractive_indices": [2.066, 2.066, 2.241], "birefringence": 0.174, "reflectance_below_the_gap": 0.13, "electronic_polarisability_Å3_per_formula_unit": 21.5, "static_permittivity_tensor": [[7.95, 0, 0], [0, 7.95, 0], [0, 0, 9.5]], "electronic_permittivity_tensor": [[4.27, 0, 0], [0, 4.27, 0], [0, 0, 5.02]], "born_charges_e": [{"site": "Sr", "mean": 2.53, "tensor": [[2.84, 0, 0], [0, 2.84, 0], [0, 0, 1.92]]}, {"site": "Ga", "mean": 2.68, "tensor": [[2.11, 0, 0], [0, 2.11, 0], [0, 0, 3.83]]}, {"site": "Al", "mean": 2.24, "tensor": [[1.89, 0, 0], [0, 1.89, 0], [0, 0, 2.93]]}, {"site": "S", "mean": -1.86, "tensor": [[-1.71, 0.29, -0.26], [0.29, -1.71, 0.26], [-0.17, 0.17, -2.17]]}], "infrared_active_frequencies_cm-1": [91, 108, 150, 209, 247, 294, 326, 436, 488], "permittivity_that_each_adds": [0.51, 0.81, 0.56, 0.44, 0.18, 0.28, 0.69, 0.35, 0.11], "other_optical_frequencies_cm-1": [59, 74, 97, 118, 124, 147, 156, 172, 198, 202, 241, 305, 319, 323, 346, 361, 362, 464, 482], "highest_polar_longitudinal_frequency_cm-1": 511}, "ground_state": {"method": "r²SCAN", "program": "dft", "energy_above_hull_meV_per_atom": 21, "magnetic_order": "none"}, "notes_on_the_results": {"notes": ["The k-mesh may be coarse for the vibrations. It wasn't refined further, since a small error in their forces would change the static permittivity by under 4%.", "Of the 3.94 that the ions add to the mean permittivity, 0.81 comes from the vibration at 108 cm⁻¹ (kinetic energy 49% Sr, 38% Ga and 12% S), 0.69 from that at 326 cm⁻¹ (68% S, 20% Ga and 12% Al) and 0.56 from that at 150 cm⁻¹ (43% S, 24% Al, 21% Sr and 12% Ga). The lowest vibration that adds 0.1 or more is at 91 cm⁻¹ (71% Sr and 16% S), and adds 0.51. The polar vibrations' mean frequency, weighted by what each adds and taken over inverse squares, is 148 cm⁻¹.", "The lowest optical vibration's kinetic energy is 93% Sr, and the highest one's 66% Al and 29% S.", "The structure's symmetry forbids piezoelectricity."]}, "run_times": {"this_property": ["r²SCAN DFPT Γ-point phonons, permittivity and Born charges with their ground state (14 atoms, 36 k-points, further k-points of its own for the field's response): 23 s on 16 vCPUs (AMD EPYC)."]}}